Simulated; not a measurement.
{"formula": "Rb5TlF6", "space_group": "C2/m", "property": "refractive index and optical absorption", "method": {"name": "r²SCAN with spin–orbit coupling, by independent particles, with the shift that would give HSE06's gap without the coupling, and without excitons, local fields or phonons", "program": "dft", "known_error": "In our tests it missed 15 measured gaps of compounds of Tl, Pb or Bi by 0.4 eV on average, mostly too low, and eight refractive indices were 4% too high."}, "notes": ["Each transition is smeared by 0.1 eV, which limits how well an onset is placed.", "In our tests on five halides of Tl or Pb, HSE06's gap with the coupling was 0.4 to 1.0 eV narrower than the measured one.", "The remaining notes are on the crystal's structure and ground state.", "Without spin–orbit coupling, the gap in r²SCAN of a halide of Tl or Pb is typically about 10% too narrow.", "With spin–orbit coupling a gap in r²SCAN is usually too narrow, so it needn't be nearer the real one than the gap without."], "values": {"refractive_index_at_long_wavelengths": 1.54, "electronic_permittivity": 2.38, "refractive_index_at_589_nm": 1.56, "birefringence_at_long_wavelengths": 0.0, "birefringence_at_589_nm": 0.0, "abbe_number": 43, "onset_of_direct_absorption_at_1_per_μm_eV": 5.75, "onset_above_band_gap_eV": 0.02, "onset_of_direct_absorption_at_10_per_μm_eV": 5.75, "direct_absorption_at_589_nm_per_μm": 0, "efficiency_of_an_ideal_solar_cell_0.5_μm_thick_by_direct_absorption_percent": 0.0}, "structure": {"cell": {"a": 6.886, "b": 11.927, "c": 6.884, "beta": 109.47}, "sites": [["Rb", "2a", 0, 0, 0], ["Rb", "4g", 0, 0.3342, 0], ["Rb", "4h", 0, 0.1669, 0.5], ["Tl", "2d", 0, 0.5, 0.5], ["F", "4i", 0.2516, 0, 0.7487], ["F", "8j", 0.249, 0.3343, 0.7498]], "relaxed_in": "r²SCAN", "starting_structure": "a calculated one from the Alexandria database"}, "ground_state": {"method": "r²SCAN", "program": "dft", "energy_above_hull_meV_per_atom": 8, "magnetic_order": "none"}, "notes_on_the_results": {"notes": ["Every transition is moved up by 0.85 eV, which without the coupling would make the least direct gap 6.16 eV, as in HSE06. The coupling narrows r²SCAN's least direct gap by 0.41 eV, to 4.90 eV, which the shift makes 5.75 eV. It narrows r²SCAN's band gap by 0.41 eV, and the same change turns the 6.14 eV in HSE06 into 5.73 eV.", "Up to 13 eV, the mean ε₂, smoothed by 0.1 eV, has 5 peaks, of which the lowest in energy and the most prominent are 2.6 at 5.9 eV, 2.9 at 7.2 eV, 1.7 at 8.2 eV and 1.5 at 10.8 eV.", "Without the coupling, by the same functional and shift, absorption would reach 1 per μm at 6.16 eV, which is 0.02 eV above its band gap of 6.14 eV; the index at 589 nm would be 1.56; the Abbe number would be 46.5; a film's efficiency would be 0.0%."]}, "run_times": {"this_property": ["r²SCAN single point (12 atoms, 36 k-points): 7 s on 4 vCPUs (AMD EPYC).", "HSE06 single point with band energies (12 atoms, 3×3×3 k-mesh, bands at 7 k-points): 12 s on 16 vCPUs (AMD EPYC).", "r²SCAN+SOC single point with band energies (12 atoms, 36 k-points, with a search for the band edges over many further k-points): 11 s on 16 vCPUs (Intel Xeon).", "r²SCAN+SOC single point with independent-particle optics (12 atoms, 60 k-points, 1,620-point k-mesh for the optics, 202 bands): 5.0 min on 16 vCPUs (AMD EPYC).", "r²SCAN single point with independent-particle optics (12 atoms, 60 k-points, 1,620-point k-mesh for the optics, 101 bands): 42 s on 16 vCPUs (AMD EPYC).", "r²SCAN single point with independent-particle optics (12 atoms, 4×4×4 k-mesh, 101 bands, k·p interpolation between the k-points): 40 s on 4 vCPUs (AMD EPYC).", "Together these used 1.7 vCPU-hours."]}}